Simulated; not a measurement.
{"title": "Dissociative adsorption, on bare GaAs(110): SiH₃(NiPr₂) dissociates at its bond to NiPr₂", "sort": "dissociative adsorption", "process": "Steps of this sort occur in chemical vapour and atomic layer deposition. These molecules and this surface are one of many combinations that were calculated for comparison, and need not be a working process.", "equation": "SiH₃(NiPr₂) → SiH₃* + NiPr₂*", "notation": "A star marks what is bound to the surface. NiPr₂ is diisopropylamido.", "surface": "bare GaAs(110)", "molecules": ["SiH₃(NiPr₂), (diisopropylamino)silane (DIPAS)"], "series": [{"series": "on several surfaces: SiH₃(NiPr₂) dissociates at its bond to NiPr₂", "what_changes": "the surface", "here": "bare GaAs(110)"}], "method": {"slab": "The slab was cut from the bulk crystal, with 5 atomic layers and a bare, relaxed back. The lowest 2 are held. The cell has r²SCAN+rVV10's own lattice constants. For this record DFT relaxed all but the 24 held atoms of the slab's 60 (Ga₃₀As₃₀), in a periodic cell of 11.98 by 11.30 Å at 90° (1.35 nm²) that is 27.5 Å high.", "dft": "Plane-wave PAW DFT in our DFT code, with a cutoff of 510 eV (around which the plane waves fade out), a 2×2 mesh of k-points shifted from Γ by 0.5 and 0.5 of a step, Gaussian smearing of 0.01 eV and a dipole correction. Each gas is one molecule in a box, at the same cutoff. Structures were converged on r²SCAN+rVV10's own forces, to 0.03 eV/Å unless a doubt says otherwise, by our optimiser, in which a learned potential only chooses the next point. Each energy is then a single point with a search for lower electronic states, magnetic ones included. The values in HSE06-D3(BJ), rev-vdW-DF2, RPBE and ωB97M-V are such single points on r²SCAN+rVV10's structures, and not those methods' own minima or saddles. RPBE has no dispersion term, so can put a state that dispersion binds, as it does a large adsorbed molecule, far too high.", "search": "Paths were searched with the potential PET-MAD (PET-MAD-S 1.6, learned from r²SCAN without spin), with D3(BJ) added. From 2 choices of reacting atoms it relaxed 224 poses with the bonds half made, tried to climb from 38 of them to saddles, and drove the bonds from 20 other starts, and found 30 paths, repeats included. The choices were of these sorts: with the molecule's Si brought to an As atom bonded to three Ga, and its N to a Ga atom bonded to three As, across the bond between those; with the molecule's Si brought to an As atom bonded to four Ga, and its N to a Ga atom bonded to three As, across the bond between those. A second learned potential made 165 further searches for saddles and relaxed 200 poses of the adsorbed gas. The path that is given began as the second potential's proposal. 6 of the lowest paths were then tried in DFT. The record gives one that runs downhill from the gas if there is one, and otherwise the lowest, preferring those without side reactions. Each saddle has a negative curvature in DFT, and was followed down on both sides. A lower path, or another reaction altogether, may exist. Any barrier between the gas and the path's start wasn't searched for in DFT.", "zero_point_terms": "They are harmonic, from the vibrations of 15 atoms at and around the reacting bonds, with all the others held. Each is for r²SCAN+rVV10's own states, and needn't suit a method whose value is between others. None is given for a value whose free molecule isn't wholly among those atoms.", "warnings": "The optimiser's points go through the program's interface for dynamics, which can warn of a trajectory's energy whenever the search jumps to an unrelated structure. A real change of electronic state at a given structure shows against its single point, and is then listed as a doubt."}, "known_errors": ["This sort of step missed our check against measurements. Against 2 measured activation energies of water's and methanol's sticking on Si(001), with zero-point terms added, r²SCAN+rVV10 was off by 0.45 eV on average (123% of their mean size), and too low in each. On the same structures the error was 0.27 eV (74%) in HSE06-D3(BJ), 0.33 eV (92%) in rev-vdW-DF2, 0.15 eV (40%) in RPBE. An apparent activation energy of sticking is only a rough measure of the saddle's energy from the gas. No precursor was checked.", "In 97 random steps of this kind, searched with one potential, a second search with twice the tries found a path more than 0.1 eV lower, or one with no barrier, in 16, where barriers averaged 0.9 eV. Three slower ones hadn't ended, and neither search can find a mechanism that wasn't among its routes.", "On our structures, mostly of non-metals, VASP's single points repeated 133 of r²SCAN+rVV10's barriers to 0.008 eV on average (1% of their mean size), and 159 reaction energies to 0.012 eV (1%). A finer k-mesh moved such values by under 0.01 eV on average (under 1%), and by 0.17 eV at most.", "Energies are electronic ones, extrapolated to no smearing, with no zero-point, thermal or entropy terms and no spin–orbit coupling. They hold for this slab and coverage, and the slab's size wasn't varied for this case."], "doubts": ["Some of these results are doubtful; see the notes after them."], "reacting_bonds": {"site_and_mechanism": "with the molecule's Si brought to an As atom bonded to three Ga, and its N to a Ga atom bonded to three As, across the bond between those", "bonds_to_form": ["Si61–As60", "N68–Ga50"], "bonds_to_break": ["Si61–N68"], "bonds_free_to_break_or_stay": ["As60–Ga50"]}, "outcome": "One saddle was found on the path.", "values": [{"quantity": "barrier", "definition": "The energy of the saddle less that of the adsorbed complex. The path itself starts 0.54 eV above the latter, and no barrier between those two was calculated.", "eV": {"r²SCAN+rVV10": 1.36, "HSE06-D3(BJ)": 1.32, "rev-vdW-DF2": 1.44, "RPBE": 2.06, "ωB97M-V": 1.38}, "agreement": "The slab's 4 methods with dispersion span 0.12 eV, or 9% of r²SCAN+rVV10's value.", "zero_point_term_to_add_eV": {"r²SCAN+rVV10": -0.03}}, {"quantity": "saddle's energy from the gas", "definition": "The energy of the saddle less that of the reactants apart. It's negative where the saddle lies below the gas's level.", "eV": {"r²SCAN+rVV10": 0.54, "HSE06-D3(BJ)": 0.32, "rev-vdW-DF2": 0.73, "RPBE": 2.16, "ωB97M-V": 0.52}, "agreement": "The slab's 4 methods with dispersion agree on the sign, and span 0.41 eV, or 76% of r²SCAN+rVV10's value. RPBE, without dispersion, has the same sign as r²SCAN+rVV10."}, {"quantity": "reverse barrier", "definition": "The energy of the saddle less that of the path's end.", "eV": {"r²SCAN+rVV10": 0.93, "HSE06-D3(BJ)": 1.01, "rev-vdW-DF2": 0.94, "RPBE": 1.09, "ωB97M-V": 0.99}, "agreement": "The slab's 4 methods with dispersion span 0.08 eV, or 9% of r²SCAN+rVV10's value.", "zero_point_term_to_add_eV": {"r²SCAN+rVV10": 0.02}}, {"quantity": "largest rise", "definition": "Each method's own largest rise from one state to a later one, between the reactants and the products, among the states that it calculated. In r²SCAN+rVV10 it's from the adsorbed complex to the saddle.", "eV": {"r²SCAN+rVV10": 1.36, "HSE06-D3(BJ)": 1.32, "rev-vdW-DF2": 1.44, "RPBE": 2.16, "ωB97M-V": 1.38}, "agreement": "The slab's 4 methods with dispersion span 0.12 eV, or 9% of r²SCAN+rVV10's value.", "zero_point_term_to_add_eV": {"r²SCAN+rVV10": -0.03}}, {"quantity": "adsorption energy", "definition": "The energy of the adsorbed complex less that of the reactants apart. It's negative where the gas binds, before it reacts. Only places near the reacting sites were searched.", "eV": {"r²SCAN+rVV10": -0.82, "HSE06-D3(BJ)": -1.0, "rev-vdW-DF2": -0.71, "RPBE": 0.1, "ωB97M-V": -0.86}, "agreement": "The slab's 4 methods with dispersion agree on the sign, and span 0.29 eV, or 35% of r²SCAN+rVV10's value. RPBE, without dispersion, has the opposite sign to r²SCAN+rVV10."}, {"quantity": "reaction energy", "definition": "The energy of the path's end less that of the reactants apart. It's negative where the step releases energy. The product is the minimum in which this path ends, and may not be the lowest.", "eV": {"r²SCAN+rVV10": -0.39, "HSE06-D3(BJ)": -0.7, "rev-vdW-DF2": -0.22, "RPBE": 1.07, "ωB97M-V": -0.47}, "agreement": "The slab's 4 methods with dispersion agree on the sign, and span 0.48 eV, or 123% of r²SCAN+rVV10's value. RPBE, without dispersion, has the opposite sign to r²SCAN+rVV10."}, {"quantity": "reaction energy to the lowest product found", "definition": "The same equation's energy, to the lowest product of a separate search over sites and conformers, which a learned potential proposed and DFT relaxed. No path to that product was calculated. This case's series take this value. Its route or site, before it relaxed: with the molecule's Si brought to an As atom bonded to three Ga, and its N to a Ga atom bonded to three As, across the bond between those. In it Ga50 is bonded to N68, As56, As44 and As60; As60 is bonded to Si61, Ga54, Ga37 and Ga50; Si61 is bonded to H64, H63, H62 and As60; N68 is bonded to C66, C69 and Ga50.", "eV": {"r²SCAN+rVV10": -0.44, "HSE06-D3(BJ)": -0.75, "rev-vdW-DF2": -0.26, "RPBE": 1.06, "ωB97M-V": -0.54}, "agreement": "The slab's 4 methods with dispersion agree on the sign, and span 0.49 eV, or 111% of r²SCAN+rVV10's value. RPBE, without dispersion, has the opposite sign to r²SCAN+rVV10."}], "rate_constants": {"about": "log₁₀ of rates in s⁻¹ over one saddle at one site, by harmonic transition-state theory. Each takes its method's energies, and r²SCAN+rVV10's quantum vibrations of the atoms that the zero-point terms cover, with those under 50 cm⁻¹ raised to that. The spread is that of the methods with dispersion. It isn't the whole error, since tunnelling, other paths, anharmonic motion and the other atoms' entropy are left out. None is given where a barrier is too low for the theory, or from a molecule that the method binds by under 3kT. They haven't been checked against measurements, and aren't rates of growth or etching.", "tables": [{"of": "From the adsorbed complex over the saddle. The molecule can desorb instead, so this doesn't rank gases by how readily they react.", "rates": [{"celsius": 100, "log10_per_second": {"r²SCAN+rVV10": -5.5, "HSE06-D3(BJ)": -4.9, "rev-vdW-DF2": -6.6, "RPBE": null, "ωB97M-V": -5.8}, "spread_in_decades": 1.7}, {"celsius": 200, "log10_per_second": {"r²SCAN+rVV10": -1.7, "HSE06-D3(BJ)": -1.2, "rev-vdW-DF2": -2.5, "RPBE": null, "ωB97M-V": -1.9}, "spread_in_decades": 1.3}, {"celsius": 300, "log10_per_second": {"r²SCAN+rVV10": 0.8, "HSE06-D3(BJ)": 1.2, "rev-vdW-DF2": 0.1, "RPBE": null, "ωB97M-V": 0.7}, "spread_in_decades": 1.1}, {"celsius": 400, "log10_per_second": {"r²SCAN+rVV10": 2.6, "HSE06-D3(BJ)": 2.9, "rev-vdW-DF2": 2.0, "RPBE": null, "ωB97M-V": 2.4}, "spread_in_decades": 0.9}]}, {"of": "Backwards from the path's end over the saddle.", "rates": [{"celsius": 100, "log10_per_second": {"r²SCAN+rVV10": -0.9, "HSE06-D3(BJ)": -2.0, "rev-vdW-DF2": -1.0, "RPBE": -3.0, "ωB97M-V": -1.7}, "spread_in_decades": 1.1}, {"celsius": 200, "log10_per_second": {"r²SCAN+rVV10": 1.8, "HSE06-D3(BJ)": 0.9, "rev-vdW-DF2": 1.7, "RPBE": 0.1, "ωB97M-V": 1.1}, "spread_in_decades": 0.9}, {"celsius": 300, "log10_per_second": {"r²SCAN+rVV10": 3.5, "HSE06-D3(BJ)": 2.8, "rev-vdW-DF2": 3.4, "RPBE": 2.1, "ωB97M-V": 3.0}, "spread_in_decades": 0.7}, {"celsius": 400, "log10_per_second": {"r²SCAN+rVV10": 4.7, "HSE06-D3(BJ)": 4.1, "rev-vdW-DF2": 4.7, "RPBE": 3.6, "ωB97M-V": 4.3}, "spread_in_decades": 0.6}]}]}, "states": {"about": "All of these are r²SCAN+rVV10's, unless a key names another method. An atom's number is its place in the cell, and a bonded neighbour is any atom within about 1.3 times the sum of the covalent radii, which at a saddle can be a mere contact. Energies count from the surface before the step, with any arriving gas far away. An imaginary wavenumber is from DFT's curvature along a direction that the optimiser's model gave, so its size is a lower limit. Stiff vibrations are the harmonic ones above 1300 cm⁻¹, of the atoms around the reacting bonds alone. A slab's gap and edges are those of the whole thin slab at its k-points, surface states and underside included, so they aren't the material's own. Those points omit Γ, so they can overstate even the slab's gap, and serve only to compare states. Where a molecule has no bound empty level, its LUMO is a state of its box. The dipole is the whole cell's, and is positive where its positive end is on top.", "in_order": [{"state": "the surface before the step", "is": "a minimum", "lengths_Å": {"As60–Ga50": 2.42}, "bonded_neighbours_Å": {"Ga50": "As44 2.41, As60 2.42, As56 2.42", "As60": "Ga50 2.42, Ga54 2.42, Ga37 2.47"}, "bader_charges_e": {"Ga50": 0.68, "As60": -0.63}, "gap_eV": {"r²SCAN+rVV10": 1.69, "HSE06-D3(BJ)": 2.03}, "band_edges_from_the_vacuum_eV": {"r²SCAN+rVV10": {"highest_filled": -5.54, "lowest_empty": -3.85}, "HSE06-D3(BJ)": {"highest_filled": -5.7, "lowest_empty": -3.67}}, "dipole_e_Å": 0.0}, {"state": "the arriving gas", "is": "a molecule of SiC₆H₁₇N", "lengths_Å": {"Si61–N68": 1.72}, "stiff_vibrations_per_cm": [1373, 1407, 2146, 2210, 2216, 3000, 3028], "bonded_neighbours_Å": {"Si61": "H63 1.48, H64 1.48, H62 1.49, N68 1.72", "N68": "C66 1.47, C69 1.47, Si61 1.72"}, "bader_charges_e": {"Si61": 2.9, "N68": -1.54}, "homo_lumo_gap_eV": {"r²SCAN+rVV10": 4.97, "HSE06-D3(BJ)": 5.33}}, {"state": "the adsorbed complex", "is": "a minimum off the path, the lowest that was found with the gas whole, which may lie at another site", "energy_eV": -0.82, "lengths_Å": {"Si61–N68": 1.69, "H64–Ga50": 1.88, "Si61–Ga50": 3.3}, "stiff_vibrations_per_cm": [1375, 1414, 1863, 2241, 2264, 3005, 3041], "bonded_neighbours_Å": {"Ga50": "H64 1.88, As44 2.42, As60 2.44, As56 2.44", "Si61": "H63 1.48, H62 1.48, H64 1.56, N68 1.69", "H64": "Si61 1.56, Ga50 1.88", "N68": "C66 1.48, C69 1.48, Si61 1.69"}, "bader_charges_e": {"Ga50": 0.74, "Si61": 2.88, "H64": -0.68, "N68": -1.56, "sum over the atoms from the gas": 0.05}, "gap_eV": {"r²SCAN+rVV10": 1.7, "HSE06-D3(BJ)": 2.05}, "dipole_e_Å": 0.56, "other_bonds_since_the_reactants": "Ga50–H64 formed"}, {"state": "the path's start", "is": "a minimum", "energy_eV": -0.29, "lengths_Å": {"Si61–As60": 3.86, "N68–Ga50": 3.83, "Si61–N68": 1.73, "As60–Ga50": 2.42}}, {"state": "the saddle", "is": "a saddle", "energy_eV": 0.54, "lengths_Å": {"Si61–As60": 2.53, "N68–Ga50": 2.08, "Si61–N68": 2.13, "As60–Ga50": 2.42}, "angles_deg": {"N68–Si61–As60": 79, "Ga50–As60–Si61": 79, "Si61–N68–Ga50": 97, "As60–Ga50–N68": 82}, "imaginary_wavenumber_per_cm": 124, "stiff_vibrations_per_cm": [1378, 1418, 2019, 2186, 2198, 2943, 3005], "bonded_neighbours_Å": {"Ga50": "N68 2.08, As60 2.42, As56 2.44, As44 2.52", "As60": "Ga54 2.39, Ga37 2.42, Ga50 2.42, Si61 2.53", "Si61": "H63 1.49, H62 1.49, H64 1.51, N68 2.13, As60 2.53", "N68": "C69 1.50, C66 1.51, Ga50 2.08, Si61 2.13"}, "bader_charges_e": {"Ga50": 0.93, "As60": -0.87, "Si61": 2.6, "N68": -1.26, "sum over the atoms from the gas": -0.08}, "gap_eV": {"r²SCAN+rVV10": 1.64, "HSE06-D3(BJ)": 2.02}, "dipole_e_Å": 0.35}, {"state": "the path's end", "is": "a minimum", "energy_eV": -0.39, "lengths_Å": {"Si61–As60": 2.34, "N68–Ga50": 1.86, "Si61–N68": 4.35, "As60–Ga50": 2.6}, "stiff_vibrations_per_cm": [1384, 1419, 2161, 2175, 2232, 2959, 2975], "bonded_neighbours_Å": {"Ga50": "N68 1.86, As56 2.43, As44 2.53, As60 2.60", "As60": "Si61 2.34, Ga54 2.43, Ga37 2.46, Ga50 2.60", "Si61": "H63 1.48, H62 1.49, H64 1.49, As60 2.34", "N68": "C69 1.46, C66 1.47, Ga50 1.86"}, "bader_charges_e": {"Ga50": 1.06, "As60": -0.99, "Si61": 2.51, "N68": -1.24, "sum over the atoms from the gas": -0.09}, "gap_eV": {"r²SCAN+rVV10": 1.25, "HSE06-D3(BJ)": 1.89}, "dipole_e_Å": 0.21}]}, "structures": {"about": "Positions in Å of the reacting groups and the atoms that hold them, with the vacuum along +z. The slab is periodic in its plane, so two bonded atoms may be printed a cell apart. The minima and saddles are r²SCAN+rVV10's.", "the path's start": "Ga37 2.00 8.42 12.29; As44 4.00 4.23 12.26; Ga50 4.00 6.05 13.86; Ga54 0.00 6.05 13.80; As56 6.00 7.29 14.44; As60 1.99 7.25 14.46; Si61 3.69 7.02 17.92; H62 4.28 8.00 16.99; H63 3.94 7.53 19.30; H64 2.22 6.92 17.74; C65 6.58 4.51 16.81; C66 5.84 5.41 17.80; C67 6.31 5.11 19.23; N68 4.37 5.45 17.62; C69 3.49 4.30 17.98; C70 4.00 2.96 17.48; C71 3.12 4.22 19.46; H72 6.58 3.46 17.11; H73 6.14 4.57 15.81; H74 7.63 4.83 16.75; H75 6.15 6.43 17.57; H76 6.12 4.07 19.49; H77 5.80 5.75 19.96; H78 7.38 5.28 19.31; H79 2.56 4.51 17.44; H80 4.86 2.61 18.06; H81 4.28 2.99 16.43; H82 3.20 2.22 17.60; H83 2.74 5.17 19.84; H84 2.34 3.47 19.61; H85 3.98 3.93 20.08", "the saddle": "Ga37 1.99 8.52 12.19; As44 4.03 4.25 12.41; Ga50 4.11 5.93 14.29; Ga54 -0.11 5.98 13.75; As56 6.09 7.35 14.39; As60 1.98 7.07 14.13; Si61 2.74 7.82 16.42; H62 3.94 8.55 15.97; H63 2.80 7.67 17.90; H64 1.62 8.83 16.42; C65 5.91 4.89 16.85; C66 4.83 5.93 17.20; C67 4.61 5.90 18.72; N68 3.61 5.88 16.31; C69 2.61 4.79 16.58; C70 3.22 3.45 16.95; C71 1.53 5.18 17.59; H72 5.77 3.95 17.38; H73 5.94 4.65 15.79; H74 6.89 5.29 17.13; H75 5.26 6.91 16.97; H76 4.24 4.93 19.07; H77 3.94 6.67 19.06; H78 5.58 6.06 19.19; H79 2.09 4.64 15.62; H80 3.70 3.46 17.93; H81 3.95 3.12 16.21; H82 2.43 2.71 16.98; H83 0.96 6.06 17.28; H84 0.82 4.35 17.67; H85 1.93 5.37 18.58", "the path's end": "Ga37 2.01 8.47 12.15; As44 4.01 4.29 12.40; Ga50 4.30 5.73 14.45; Ga54 -0.13 6.02 13.79; As56 6.07 7.39 14.44; As60 2.06 7.01 14.14; Si61 1.83 8.68 15.76; H62 3.05 9.53 15.70; H63 1.69 8.12 17.12; H64 0.65 9.55 15.47; C65 6.38 4.44 17.26; C66 5.22 5.44 17.14; C67 4.69 5.85 18.51; N68 4.18 5.04 16.17; C69 3.10 4.13 16.52; C70 3.54 2.86 17.26; C71 1.92 4.77 17.27; H72 6.09 3.52 17.76; H73 6.74 4.16 16.26; H74 7.20 4.89 17.82; H75 5.66 6.35 16.72; H76 4.29 5.00 19.07; H77 3.91 6.61 18.42; H78 5.51 6.27 19.10; H79 2.69 3.80 15.56; H80 3.90 3.08 18.26; H81 4.32 2.34 16.71; H82 2.68 2.19 17.36; H83 1.62 5.71 16.79; H84 1.06 4.09 17.25; H85 2.15 4.99 18.31"}, "notes_on_the_results": {"doubts": ["The path's start lies 0.54 eV above the adsorbed complex. No path up to it was converged, so a higher saddle may lie there. Or a much easier way may start from that complex."]}, "run_times": ["search for the step's paths with the learned potential PET-MAD and D3(BJ) (85 atoms): 4,644 s on 16 vCPUs (AMD EPYC).", "first guesses at the step's saddles with the learned potential PET-MAD and D3(BJ) (85 atoms): 208 s on 16 vCPUs (Intel Xeon).", "searches for saddles and their ends with a learned potential, and not DFT, 3 runs (85 atoms): 17 to 229 s each on one shared H100.", "turning groups about their bonds, with no energies: 3 s on 4 vCPUs (AMD EPYC).", "relaxations with a learned potential, and not DFT, 2 runs (85 atoms): 31 to 70 s each on one shared H100.", "checks of the proposed structures with the learned potential PET-MAD and D3(BJ), 2 runs (85 atoms): 18 to 80 s each on 8 vCPUs (AMD EPYC, Intel Xeon).", "r²SCAN+rVV10 relaxation in our DFT code, with the learned potential PET-MAD choosing the steps, 9 runs (60 to 85 atoms): 82 to 312 s each on 16 vCPUs (AMD EPYC, Intel Xeon).", "r²SCAN+rVV10 single point in our DFT code, with a search for lower electronic states, 12 runs (60 to 85 atoms): 128 to 491 s each on 16 vCPUs (AMD EPYC, AMD EPYC 9755, Intel Xeon, Intel Xeon Platinum 8488C).", "r²SCAN+rVV10 relaxation of a molecule in our DFT code, with the learned potential PET-MAD choosing the steps (25 atoms): 37 s on 8 vCPUs (AMD EPYC).", "r²SCAN+rVV10 single point of a molecule in our DFT code, with a search for lower electronic states (25 atoms): 50 s on 8 vCPUs (AMD EPYC).", "r²SCAN+rVV10 search for saddles and their ends in our DFT code, with the learned potential PET-MAD choosing the steps (85 atoms): 2,058 s on 16 vCPUs (AMD EPYC).", "search for the lowest product with the learned potential PET-MAD and D3(BJ) (85 atoms): 413 s on 16 vCPUs (AMD EPYC).", "rev-vdW-DF2 single point in our DFT code, with a search for lower electronic states, 2 runs (60 to 85 atoms): 87 to 134 s each on 16 vCPUs (AMD EPYC, Intel Xeon).", "RPBE single point in our DFT code, with a search for lower electronic states, 2 runs (60 to 85 atoms): 103 to 177 s each on 16 vCPUs (AMD EPYC, Intel Xeon).", "HSE06-D3(BJ) single point in our DFT code, with a search for lower electronic states (85 atoms): 1,309 s on 16 vCPUs (AMD EPYC 9755).", "ωB97M-V single point in our DFT code, with a search for lower electronic states (85 atoms): 10,749 s on 16 vCPUs (Intel Xeon).", "rev-vdW-DF2 single point of a molecule in our DFT code, with a search for lower electronic states (25 atoms): 27 s on 8 vCPUs (AMD EPYC).", "RPBE single point of a molecule in our DFT code, with a search for lower electronic states (25 atoms): 16 s on 8 vCPUs (AMD EPYC).", "HSE06-D3(BJ) single point of a molecule in our DFT code, with a search for lower electronic states (25 atoms): 13 s on one H200.", "ωB97M-V single point of a molecule in our DFT code, with a search for lower electronic states (25 atoms): 14 s on one H200.", "HSE06-D3(BJ) single point in our DFT code, with a search for lower electronic states (60 atoms): 18 s on one H200.", "ωB97M-V single point in our DFT code, with a search for lower electronic states (60 atoms): 56 s on one H200.", "rev-vdW-DF2 single points on 3 structures in our DFT code, with a search for lower electronic states (85 atoms): 1,112 s on 16 vCPUs (Intel Xeon).", "RPBE single points on 3 structures in our DFT code, with a search for lower electronic states (85 atoms): 496 s on 16 vCPUs (Intel Xeon).", "HSE06-D3(BJ) single points on 3 structures in our DFT code, with a search for lower electronic states (85 atoms): 5,307 s on 16 vCPUs (Intel Xeon Platinum 8488C).", "ωB97M-V single points on 3 structures in our DFT code, with a search for lower electronic states (85 atoms): 15,478 s on 16 vCPUs (Intel Xeon).", "r²SCAN+rVV10 force constants by finite differences in our DFT code, 4 runs (60 to 85 atoms): 773 to 4,246 s each on 16 vCPUs (AMD EPYC, Intel Xeon).", "r²SCAN+rVV10 force constants by finite differences in our DFT code (25 atoms): 372 s on 8 vCPUs (AMD EPYC)."]}